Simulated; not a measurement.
{"material": "amorphous Y₀.₇Si₀.₃O₁N₀.₄₃ on InGaAs₂", "family": "amorphous insulators on silicon, germanium and other cubic channels", "design": {"channel": "InGaAs2", "host": "Y", "guest": "Si", "share": 0.3, "nitrogen": 0.3}, "what": "one cell of amorphous Y₀.₇Si₀.₃O₁N₀.₄₃", "formula": "Y31N19O44Si13", "method": "Quenched from the melt with the learned potential PET-MAD, which also gave the vibrations, and relaxed with its cell in r²SCAN (our DFT code). The gap with vibrations is from one snapshot, so its difference from the gap at rest is noisy. A gap is at Γ. It passes over one filled level for every 20 anions, and up to as many empty ones that are spread over fewer than ten atoms. The optical permittivity is from r²SCAN in VASP.", "check_against_measurements": {"summary": "This method failed its check, against internal photoemission from one group on 12 channels and photoemission from seven groups on silicon. Between channels, a change in the insulator's conduction edge over the channel's valence edge was 0.68 eV off (root mean square), where 0.5 was allowed and predicting no change gives 0.70. A change of insulator was 0.69 eV off for electrons, against 0.64, and 0.87 for holes, against 0.92. Without silica, both were about twice as far off as predicting no change. Against internal photoemission, the conduction edges of insulators other than silica lay 0.5 eV too low on silicon, on average, and 0.5 eV too high on germanium. Barriers for holes were 0.7 eV too high on average, and Al₂O₃'s and HfO₂'s on silicon 0.9 to 2.3 eV too high. Nine of the alloy channels weren't compared, SiGe among them. The channel's gap, which the barrier for electrons subtracts, is unchecked, as are the density, the permittivity and the bonds.", "properties": {}}, "caveats": ["By our own rule, a cell is partly crystallised if its cations' strongest Bragg peak is over half a perfect crystal's. Glassy ones have 0.15 to 0.4 of it, and some lie between.", "The hybrid's gaps of these glasses can miss those of real films by about 2 eV either way. Silica's is 9.9 eV against a measured 8.9 (Afanas'ev and Stesmans, 2000)."], "quench_ps": 13.8, "partly_crystallised": false, "density_g_cm3": 4.38, "optical_permittivity_zz": 3.912, "gap_ev": {"r2scan": 3.012, "hse06": 3.821, "dielectric_dependent_pbe0": 4.597, "dielectric_dependent_pbe0_with_vibrations": 4.422}, "cations": {"Si": {"anions_around": 4.0, "median_bond_angstrom": 1.678}, "Y": {"anions_around": 6.226, "median_bond_angstrom": 2.339}}, "largest_force_left_ev_angstrom": 0.045, "structure_from_learned_potential": {"lattice_angstrom": [[11.589, 0.0, 0.0], [0.0, 11.589, 0.0], [0.0, 0.0, 11.589]], "sites_fractional": [["O", 0.0471, 0.2968, 0.5813], ["Y", 0.8712, 0.5238, 0.4012], ["O", 0.913, 0.0222, 0.6852], ["N", 0.985, 0.7461, 0.0443], ["N", 0.7907, 0.2687, 0.6214], ["O", 0.231, 0.7919, 0.1483], ["Si", 0.3057, 0.5422, 0.6312], ["Y", 0.3715, 0.8642, 0.2538], ["Y", 0.8582, 0.9111, 0.042], ["Si", 0.8846, 0.369, 0.0492], ["Si", 0.0694, 0.4307, 0.5386], ["Si", 0.1967, 0.7616, 0.7419], ["Y", 0.1192, 0.9205, 0.0724], ["N", 0.067, 0.4478, 0.3898], ["O", 0.157, 0.3197, 0.0387], ["O", 0.2789, 0.87, 0.6943], ["Y", 0.3438, 0.737, 0.9915], ["O", 0.4759, 0.4378, 0.3591], ["O", 0.7508, 0.1152, 0.4538], ["Y", 0.2276, 0.2351, 0.6209], ["O", 0.9921, 0.6096, 0.8397], ["O", 0.1375, 0.0647, 0.5877], ["Y", 0.5232, 0.3294, 0.6924], ["Si", 0.0511, 0.0165, 0.31], ["O", 0.3234, 0.6229, 0.5108], ["O", 0.9622, 0.5069, 0.592], ["N", 0.4717, 0.7606, 0.1343], ["Y", 0.5068, 0.602, 0.242], ["N", 0.6227, 0.9643, 0.6141], ["Y", 0.3117, 0.1837, 0.8941], ["Y", 0.3378, 0.4206, 0.0868], ["Y", 0.825, 0.6078, 0.1214], ["O", 0.4354, 0.4963, 0.6648], ["Y", 0.0505, 0.1758, 0.975], ["O", 0.665, 0.1103, 0.1907], ["N", 0.693, 0.9614, 0.9476], ["N", 0.9792, 0.4714, 0.1024], ["N", 0.5816, 0.2875, 0.5087], ["Y", 0.6429, 0.3742, 0.2345], ["O", 0.3469, 0.286, 0.4711], ["Y", 0.8943, 0.6728, 0.6741], ["N", 0.1487, 0.8043, 0.8749], ["Y", 0.6164, 0.7883, 0.0169], ["Y", 0.2748, 0.4551, 0.3857], ["O", 0.4128, 0.2359, 0.0433], ["O", 0.4278, 0.5759, 0.9024], ["Y", 0.8348, 0.1489, 0.2668], ["N", 0.4928, 0.2276, 0.2883], ["Si", 0.2992, 0.5413, 0.8659], ["O", 0.1917, 0.0023, 0.2902], ["O", 0.0152, 0.1504, 0.3495], ["Si", 0.0125, 0.7386, 0.9018], ["O", 0.7202, 0.7649, 0.7138], ["O", 0.7371, 0.5508, 0.6762], ["Y", 0.0709, 0.9823, 0.7709], ["N", 0.9567, 0.979, 0.2031], ["O", 0.8381, 0.6978, 0.4858], ["O", 0.7617, 0.7896, 0.1543], ["O", 0.4415, 0.04, 0.8809], ["N", 0.2083, 0.4459, 0.5868], ["N", 0.6225, 0.4107, 0.849], ["Si", 0.6603, 0.0047, 0.4813], ["N", 0.7927, 0.3182, 0.3674], ["N", 0.2091, 0.0794, 0.0384], ["O", 0.3381, 0.8377, 0.4469], ["O", 0.7326, 0.8992, 0.4187], ["O", 0.2729, 0.4048, 0.8492], ["Y", 0.874, 0.8156, 0.3245], ["Y", 0.4655, 0.9175, 0.7376], ["Y", 0.1743, 0.9009, 0.5184], ["Y", 0.3062, 0.1565, 0.1827], ["N", 0.2218, 0.5762, 0.9905], ["O", 0.9192, 0.8182, 0.8247], ["Si", 0.7247, 0.2668, 0.4918], ["Y", 0.7647, 0.9398, 0.7629], ["O", 0.9172, 0.2456, 0.1199], ["Si", 0.4143, 0.7312, 0.4988], ["O", 0.6755, 0.6087, 0.9673], ["Si", 0.6308, 0.4646, 0.9886], ["O", 0.5142, 0.7144, 0.4025], ["O", 0.0155, 0.926, 0.4157], ["O", 0.3033, 0.5632, 0.2297], ["Si", 0.5471, 0.0978, 0.27], ["Y", 0.8065, 0.3983, 0.7519], ["O", 0.711, 0.5522, 0.2755], ["Y", 0.6645, 0.7629, 0.535], ["O", 0.9473, 0.6508, 0.2724], ["N", 0.5294, 0.4674, 0.0978], ["Y", 0.1143, 0.6316, 0.1591], ["O", 0.0909, 0.7771, 0.6449], ["O", 0.553, 0.0205, 0.387], ["O", 0.3844, 0.2146, 0.7193], ["O", 0.9245, 0.3387, 0.9129], ["Y", 0.0628, 0.3344, 0.2331], ["O", 0.4953, 0.7873, 0.867], ["O", 0.9892, 0.0047, 0.9432], ["O", 0.4833, 0.7451, 0.6197], ["Y", 0.5633, 0.0926, 0.0054], ["Y", 0.0858, 0.4543, 0.922], ["Si", 0.474, 0.3024, 0.4125], ["N", 0.2588, 0.6265, 0.7456], ["N", 0.7478, 0.4069, 0.0653], ["O", 0.1384, 0.1655, 0.805], ["Y", 0.9417, 0.1478, 0.5548], ["O", 0.459, 0.0245, 0.1829], ["O", 0.2487, 0.3268, 0.2445], ["Y", 0.5811, 0.6132, 0.7779]]}, "structure_after_r2scan": {"lattice_angstrom": [[11.503, -0.053, 0.202], [-0.053, 11.817, 0.08], [0.202, 0.08, 11.417]], "sites_fractional": [["O", 0.0437, 0.2988, 0.5933], ["Y", 0.8658, 0.5245, 0.4086], ["O", 0.9121, 0.0277, 0.6899], ["N", 0.9854, 0.7464, 0.0505], ["N", 0.7851, 0.273, 0.6192], ["O", 0.23, 0.7928, 0.1509], ["Si", 0.306, 0.5429, 0.6288], ["Y", 0.3737, 0.8634, 0.2512], ["Y", 0.8591, 0.9089, 0.0412], ["Si", 0.8845, 0.3699, 0.0476], ["Si", 0.0672, 0.4303, 0.5461], ["Si", 0.197, 0.7639, 0.7374], ["Y", 0.1217, 0.9215, 0.0712], ["N", 0.0619, 0.4457, 0.3958], ["O", 0.1567, 0.3193, 0.0322], ["O", 0.2786, 0.8736, 0.6879], ["Y", 0.345, 0.7352, 0.9923], ["O", 0.4722, 0.4323, 0.3566], ["O", 0.7505, 0.1147, 0.4567], ["Y", 0.2261, 0.2375, 0.6289], ["O", 0.9902, 0.6149, 0.8434], ["O", 0.1386, 0.0682, 0.5863], ["Y", 0.5269, 0.3366, 0.6906], ["Si", 0.049, 0.0147, 0.3136], ["O", 0.3277, 0.6195, 0.5043], ["O", 0.9599, 0.5045, 0.6058], ["N", 0.4722, 0.758, 0.1328], ["Y", 0.5036, 0.5983, 0.2412], ["N", 0.6252, 0.9581, 0.6159], ["Y", 0.3151, 0.177, 0.8976], ["Y", 0.3386, 0.4196, 0.0804], ["Y", 0.8266, 0.6065, 0.1219], ["O", 0.4357, 0.4983, 0.6616], ["Y", 0.0504, 0.1772, 0.9772], ["O", 0.6664, 0.1075, 0.1893], ["N", 0.6948, 0.9601, 0.9495], ["N", 0.9789, 0.4692, 0.1026], ["N", 0.5794, 0.2868, 0.5036], ["Y", 0.6438, 0.3752, 0.2373], ["O", 0.3402, 0.2818, 0.47], ["Y", 0.897, 0.6766, 0.6757], ["N", 0.1486, 0.8059, 0.8729], ["Y", 0.6202, 0.785, 0.0134], ["Y", 0.2719, 0.4508, 0.384], ["O", 0.4146, 0.2342, 0.0421], ["O", 0.4276, 0.578, 0.902], ["Y", 0.8341, 0.1437, 0.2662], ["N", 0.4905, 0.2243, 0.2871], ["Si", 0.2984, 0.5477, 0.8634], ["O", 0.1924, 0.9997, 0.3024], ["O", 0.0141, 0.1466, 0.3506], ["Si", 0.0124, 0.7399, 0.9054], ["O", 0.7233, 0.7612, 0.7158], ["O", 0.7335, 0.5521, 0.6586], ["Y", 0.0722, 0.9833, 0.7694], ["N", 0.9594, 0.9782, 0.2039], ["O", 0.8435, 0.7019, 0.4867], ["O", 0.7607, 0.785, 0.1551], ["O", 0.4425, 0.0371, 0.8804], ["N", 0.207, 0.447, 0.5898], ["N", 0.6254, 0.4192, 0.8452], ["Si", 0.6615, 0.0026, 0.4807], ["N", 0.797, 0.3134, 0.3613], ["N", 0.2074, 0.0828, 0.0483], ["O", 0.3394, 0.8317, 0.4441], ["O", 0.7343, 0.9018, 0.4131], ["O", 0.2724, 0.4145, 0.845], ["Y", 0.8773, 0.8127, 0.3215], ["Y", 0.4636, 0.9147, 0.7364], ["Y", 0.1764, 0.9089, 0.5116], ["Y", 0.3049, 0.1586, 0.1907], ["N", 0.2179, 0.5792, 0.9899], ["O", 0.9174, 0.8206, 0.8324], ["Si", 0.7233, 0.265, 0.4881], ["Y", 0.7639, 0.9361, 0.7625], ["O", 0.913, 0.2474, 0.1187], ["Si", 0.417, 0.7288, 0.4961], ["O", 0.6783, 0.6091, 0.9659], ["Si", 0.6335, 0.4675, 0.9868], ["O", 0.5218, 0.7135, 0.3998], ["O", 0.0099, 0.9249, 0.421], ["O", 0.3032, 0.5591, 0.2267], ["Si", 0.5463, 0.0974, 0.2715], ["Y", 0.8103, 0.4047, 0.7422], ["O", 0.7113, 0.5479, 0.2805], ["Y", 0.6674, 0.763, 0.5345], ["O", 0.9456, 0.6454, 0.2752], ["N", 0.5293, 0.4675, 0.0987], ["Y", 0.1142, 0.6303, 0.1592], ["O", 0.0912, 0.7782, 0.6417], ["O", 0.5522, 0.0223, 0.3916], ["O", 0.3873, 0.2226, 0.7212], ["O", 0.9253, 0.341, 0.9085], ["Y", 0.0543, 0.3353, 0.2377], ["O", 0.4965, 0.7877, 0.8665], ["O", 0.995, 0.006, 0.9455], ["O", 0.4819, 0.7444, 0.6189], ["Y", 0.5624, 0.0857, 0.0077], ["Y", 0.0859, 0.4561, 0.9195], ["Si", 0.4699, 0.2989, 0.4112], ["N", 0.2604, 0.6312, 0.7414], ["N", 0.7482, 0.4106, 0.0635], ["O", 0.1437, 0.1609, 0.8056], ["Y", 0.9409, 0.1521, 0.5563], ["O", 0.4587, 0.0253, 0.1848], ["O", 0.2427, 0.3271, 0.2426], ["Y", 0.5821, 0.6124, 0.7742]]}, "run_times": ["r²SCAN and HSE06 on the channel's crystal in our DFT code (8 atoms): 279 s on 16 vCPUs (AMD EPYC).", "melt, quench and vibrations of the glass with PET-MAD, 6 runs (107 atoms): 1,615 to 1,729 s each on 4 vCPUs (Intel Xeon).", "r²SCAN relaxation of the glass in our DFT code, 6 runs (107 atoms): 178 to 528 s each on 16 vCPUs (AMD EPYC, Intel Xeon).", "levels of the glass in our DFT code, once with HSE06 and twice with dielectric-dependent PBE0, 6 runs (107 atoms): 208 to 391 s each on 16 vCPUs (AMD EPYC, Intel Xeon).", "melt and quench of the insulator on the channel with PET-MAD, 10 runs (245 atoms): 711 to 1,423 s each on 16 vCPUs (Intel Xeon).", "r²SCAN relaxation of the stack in our DFT code, 10 runs (245 atoms): 233 to 902 s each on 16 vCPUs (AMD EPYC, Intel Xeon)."]}